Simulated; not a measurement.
{"formula": "CuCdGaS3", "space_group": "Cm", "property": "effective masses", "method": {"name": "r²SCAN without spin–orbit coupling or phonons, as the bare bands' conductivity masses, averaged over each edge's carriers at 300 K", "program": "The DFT code and BoltzTraP2 26.3.1"}, "notes": ["A carrier's mass is the harmonic mean over directions.", "The distance to the next band is the least at one k-point, among the states within 0.1 eV of the edge.", "The remaining notes are on the crystal's structure and ground state.", "r²SCAN puts Cu's and Ag's filled d levels too high, so such a compound's gap is typically 0.6 to 1.1 eV too narrow, and can close."], "caution": "Some of these results are doubtful; see the notes after them.", "structure": {"cell": {"a": 12.858, "b": 3.847, "c": 5.548, "beta": 115.39}, "sites": [["Cu", "2a", 0, 0, 0], ["Cd", "2a", 0.3311, 0, 0.3161], ["Ga", "2a", 0.6576, 0, 0.6316], ["S", "2a", 0.1493, 0, 0.8694], ["S", "2a", 0.5071, 0, 0.2275], ["S", "2a", 0.8304, 0, 0.6117]], "relaxed_in": "r²SCAN", "starting_structure": "a calculated one, made by putting other elements into a structure from the Materials Project or the Crystallography Open Database and relaxing it with the learned potential PET-OMat"}, "values": {"electron_mass_mₑ": 0.16, "electron_masses_by_direction_mₑ": {"along b": 0.14, "at 31° from a": 0.16, "at 31° from the normal to the ab plane": 0.17}, "electron_density_of_states_mass_mₑ": 0.15, "effective_density_of_conduction_states_at_300_K_per_cm3": 1.4e+18, "conduction_bottom_at": "Γ", "distance_to_the_next_conduction_band_eV": 1.82, "hole_mass_mₑ": 0.8, "hole_masses_by_direction_mₑ": {"along b": 0.32, "at 2° from c": 1.8, "at 2° from the normal to the bc plane": 44}, "hole_density_of_states_mass_mₑ": 2.6, "effective_density_of_valence_states_at_300_K_per_cm3": 1.1e+20, "valence_top_at": "Γ", "distance_to_the_next_valence_band_eV": 0.24}, "ground_state": {"method": "r²SCAN", "program": "dft", "energy_above_hull_meV_per_atom": 28, "magnetic_order": "none"}, "notes_on_the_results": {"notes": ["The gap of these bands, 0.57 eV, is well under HSE06's with spin–orbit coupling, 1.41, so a light band's mass is probably too light."], "on_the_method": {"known_error": "These bands' gap is far from HSE06's, which our tests don't cover, and a light band's mass can then be off by a factor of two or more."}}, "run_times": {"this_property": ["r²SCAN single point with band energies (6 atoms, 200 k-points, bands at 121 k-points): 39 s on 4 vCPUs (Intel Xeon).", "r²SCAN single point with band energies, 4 runs (6 atoms, 200 k-points): from 7 s (bands at 320 k-points) to 16 s (bands at 256 k-points) on 16 vCPUs, summing to 46 s.", "BoltzTraP2, band interpolation and Boltzmann transport (6 atoms, 4 bands, 598 irreducible k-points): 8 s on 4 vCPUs (AMD EPYC).", "Together these used 15 vCPU-minutes."]}}